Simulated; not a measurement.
{"property": "formation energy and charge levels of a defect in a 2D semiconductor or insulator", "host": "monolayer SnS₂ (1T)", "formula": "SnS2", "defect": "Zn on a site of Sn beside a vacancy on a site of S", "symbol": "Zn_Sn–v_S", "series": ["Atoms on a site of Sn, beside a vacancy on a site of S, in monolayer SnS₂, with what is put in changing", "Monolayers with Zn on the site of a cation beside a vacancy on the site of an anion, with the host changing"], "method": "Plane-wave PAW DFT in our DFT code, on a free-standing monolayer that repeats only in its plane, with no symmetry and no vibrations. r²SCAN+rVV10 made 75 rough relaxations in a cell of 36 sites at one k-point, from different sites, remade bonds, random moves and net spins, and from the lowest neutral shapes among 120 relaxations in the learned potential PET-MAD and in another. r²SCAN+rVV10 relaxed the lowest few at each charge in the main cell of 108 sites at Γ, and HSE06, which has no dispersion here, relaxed the lowest few of those, and each charge's shape at the next. r²SCAN+rVV10 also tried HSE06's lowest. rev-vdW-DF2 relaxed only r²SCAN+rVV10's lowest, or failing that HSE06's. Each of these three functionals has its own lattice, which is held. Forces were brought under 0.025 eV/Å. The charges from −2 to +2 were tried. The screened hybrid is a single point on HSE06's structure. It is r²SCAN with a share of exact exchange that follows the sheet's calculated screening, from 13% at short range to 100% at long range. Spin–orbit coupling is only in the values that name it, which are single points with any moment along the normal. Each listed charge's lowest state in the main cell was tested by our DFT code's search for lower electronic states. A charged cell is corrected to a lone defect by our own form of the dielectric-slab correction (after Komsa and others, Phys. Rev. X 4, 031044), with r²SCAN+rVV10's static polarisabilities and the far atoms' potentials.", "lab_check_and_known_error": "This kind missed its lab check for levels, sites and ionisation energies, and passed it for the type of doping. The levels were measured by tunnelling in Mo and W dichalcogenides on substrates, while these sheets are free, and are themselves uncertain by 0.1 to 0.35 eV. With spin–orbit shifts added, HSE06's one-electron levels missed 21 measured depths by 0.30 eV on average (14% of the gap, against a mark of 10%), mostly by being shallower, and ordered 87% of clearly different pairs rightly. Its charge transition levels missed 12 by 0.29 eV (15%), the screened hybrid's by 0.27 (14%), and both ordered only 55% rightly. HSE06 had the measured type of doping in 24 of 26 cases, and the site, shape or spin in 10 of 14, some of them measured on thicker crystals, and two hosts' ionisation energies missed by 3% on average. Before doubtful measurements were set aside those were 25 of 29, 10 of 15 and, for three hosts, 6%. No formation energy was checked against a measurement. In r²SCAN+rVV10, and mostly in Mo and W dichalcogenides, a cell about twice as large moved formation energies and levels by 0.02 eV on average (under 1% of the mean energy or gap), though a shallow carrier's can move by 0.2. In that functional VASP repeated 49 formation energies to 0.02 eV on average (0.7% of their mean size), and 99 levels to under 0.01 eV (0.3% of the gap). In 59 cases from across this kind, a search with three times the starts found an HSE06 state that was over 0.1 eV lower (4% of a typical gap) at 10 of 195 charges, by up to 0.85 eV, though at none in a Mo or W dichalcogenide.", "definitions": "A defect counts as named while its guests stay near their sites and no other atom leaves its own by most of a bond. Other defects of the same atoms, such as swaps, weren't searched in full. Charge transition levels are thermodynamic, between the lowest shapes and spins found at each charge, and include the weakly screened energy of charging a sheet in vacuum. Of the band gaps, only the screened hybrid's and G₀W₀'s have that energy too, so a level just beyond another method's edge (a negative depth) can be inside a free sheet's gap. The screened hybrid's depths can be a few tenths of an eV too large, as its gap is mostly wider than G₀W₀'s and lacks spin–orbit coupling. A substrate or a dielectric would narrow the gap, and make donors and acceptors shallower. A carrier spreads over the cell if its mean weight on the outer half of the atoms is over 60% of that on all. A charge that is only such a carrier isn't counted, and a method that doesn't hold a charge has no value for its levels. A defect that is positive at mid-gap acts as a donor, and one that is negative as an acceptor, while a neutral one may still be a deep trap. There two charges are given where a level lies within 0.1 eV, and a neutral defect's spread carrier counts as given up. The screening length is 2π times the in-plane polarisability. One-electron levels are Kohn–Sham eigenvalues above that method's valence band, aligned by the far atoms with no charge correction. They're among the ten bands on either side of the last filled one, less those that spread over the cell. Without spin or spin–orbit coupling each holds two electrons. HSE06's solid reservoirs have r²SCAN+rVV10's cells, which are scaled to its own minimum unless they hold layers, chains or molecules. In a limit that is rich in one of the host's elements, the monolayer sets the other's, and no further compound is considered. A method in which the monolayer is unstable against its elements has no such limits. Heights count from the bent sheet, and nearest atoms are in Å from the defect's middle, with z along the normal. Moments are Hirshfeld's. A small v is a vacancy.", "notes": ["Zn_Sn–v_S(+2) fits the model of its charge poorly, so its correction is less sure.", "Zn_Sn–v_S(+1) is counted, in r²SCAN+rVV10 and the runs that start from it, with another shape. There: One Zn lies 0.22 Å along the normal and 0.26 Å sideways from a site of Sn, with 5 S at 2.37, 2.42 (×2) and 2.48 (×2) Å. A site of S is empty, and around it Sn–Sn is 4.05 Å, against 3.66 Å in the perfect sheet. The two sites are 2.57 Å apart.", "Zn_Sn–v_S(-2) ended with another shape in rev-vdW-DF2 than it started with.", "In the screened hybrid the charge -2 is stable over less than 0.15 eV, which is within the method's error."], "host_values": {"lattice_constants_Å": {"HSE06": [3.66], "r²SCAN+rVV10": [3.655], "rev-vdW-DF2": [3.683]}, "bonds_in_HSE06_Å": {"Sn–S": [2.56]}, "band_gap_eV": {"HSE06": 2.52, "screened hybrid": 3.58, "r²SCAN+rVV10": 1.95, "rev-vdW-DF2": 1.48, "r²SCAN+rVV10 with spin–orbit coupling": 1.96, "G₀W₀ from r²SCAN, on HSE06's structure": 3.38}, "valence_band_from_the_vacuum_eV": {"HSE06": -7.44, "screened hybrid": -8.03, "r²SCAN+rVV10": -7.11, "rev-vdW-DF2": -6.95, "r²SCAN+rVV10 with spin–orbit coupling": -7.11}, "static_screening_length_in_r²SCAN+rVV10_Å": 46.2, "carriers_trapped_by_the_perfect_sheet": {"about": "In the same cells and methods, the sheet with no defect was searched for a pair of holes or of electrons that traps itself, from joined atoms and broken bonds, and in HSE06 for a single carrier, from a few distortions. A positive depth means that they are lower trapped than in the band, and a negative one that the state is metastable. No barrier to trapping was calculated, and none of this was checked against a measurement.", "states": [{"carriers": "two holes", "structure_in_HSE06": "Of the host's atoms, these have drawn together: S–S from 3.66 to 2.11 Å. Of the host's atoms, these have drawn apart: S–Sn from 2.56 to 3.73 Å and S–Sn from 2.56 to 3.74 Å. The sheet bends by 0.2 Å across the cell.", "transition": "(+2/0)", "above_the_valence_band_eV": {"HSE06": 0.08, "screened hybrid": 0.51, "r²SCAN+rVV10": -0.37}}]}, "formation_energy_eV_per_formula_unit": {"HSE06": -1.36, "r²SCAN+rVV10": -1.38, "rev-vdW-DF2": -1.11}}, "formation_energy_when_neutral_eV": {"from hcp Zn, α-Sn and α-S": {"HSE06": 1.06, "r²SCAN+rVV10": 1.48, "rev-vdW-DF2": 1.23}, "on the two limits": "They are lower bounds, since a guest's own compounds with the host's elements may form first, which can raise them by several eV.", "Sn-rich, with Zn from hcp Zn": {"HSE06": 0.38, "r²SCAN+rVV10": 0.79, "rev-vdW-DF2": 0.68}, "S-rich, with Zn from hcp Zn": {"HSE06": -0.3, "r²SCAN+rVV10": 0.1, "rev-vdW-DF2": 0.12}}, "energy_to_part_it_into_its_two_neutral_defects_eV": {"HSE06": 2.24, "r²SCAN+rVV10": 2.3, "rev-vdW-DF2": 1.68}, "charge_with_the_Fermi_level_at_mid_gap": {"HSE06": "0", "screened hybrid": "0", "r²SCAN+rVV10": "0", "rev-vdW-DF2": "0"}, "charges_stable_within_the_gap": {"HSE06": [2, 0], "screened hybrid": [2, 0, -1, -2]}, "charge_transition_levels": [{"transition": "(+2/+1)", "caution": "Some of these results are doubtful; see the notes after them.", "from_the_vacuum_eV": {"HSE06": -6.57, "screened hybrid": -6.8, "r²SCAN+rVV10": -6.9, "rev-vdW-DF2": -6.83, "r²SCAN+rVV10 with spin–orbit coupling": -6.9}, "above_the_valence_band_eV": {"HSE06": 0.87, "screened hybrid": 1.23, "r²SCAN+rVV10": 0.21, "rev-vdW-DF2": 0.12, "r²SCAN+rVV10 with spin–orbit coupling": 0.21}, "below_the_conduction_band_eV": {"HSE06": 1.65, "screened hybrid": 2.35, "r²SCAN+rVV10": 1.74, "rev-vdW-DF2": 1.37, "r²SCAN+rVV10 with spin–orbit coupling": 1.74}, "notes_on_the_results": {"caution": ["At the charge +1, r²SCAN+rVV10 has another shape or spin than HSE06, and rev-vdW-DF2 starts from that. At the charge +2 the same atoms were 0.7 eV lower as another defect, in r²SCAN+rVV10's rough search, which isn't counted. In HSE06 the charge +1 is never the lowest (negative U)."]}}, {"transition": "(+1/0)", "from_the_vacuum_eV": {"HSE06": -7.1, "screened hybrid": -7.14, "r²SCAN+rVV10": -6.97, "rev-vdW-DF2": -6.89, "r²SCAN+rVV10 with spin–orbit coupling": -6.97}, "above_the_valence_band_eV": {"HSE06": 0.34, "screened hybrid": 0.88, "r²SCAN+rVV10": 0.15, "rev-vdW-DF2": 0.06, "r²SCAN+rVV10 with spin–orbit coupling": 0.14}, "below_the_conduction_band_eV": {"HSE06": 2.18, "screened hybrid": 2.7, "r²SCAN+rVV10": 1.81, "rev-vdW-DF2": 1.43, "r²SCAN+rVV10 with spin–orbit coupling": 1.81}, "notes_on_the_results": {"caution": ["At the charge +1, r²SCAN+rVV10 has another shape or spin than HSE06, and rev-vdW-DF2 starts from that. In HSE06 the charge +1 is never the lowest (negative U)."]}}, {"transition": "(0/-1)", "from_the_vacuum_eV": {"HSE06": -4.82, "screened hybrid": -4.92, "r²SCAN+rVV10": -4.93, "r²SCAN+rVV10 with spin–orbit coupling": -4.93}, "above_the_valence_band_eV": {"HSE06": 2.62, "screened hybrid": 3.1, "r²SCAN+rVV10": 2.18, "r²SCAN+rVV10 with spin–orbit coupling": 2.18}, "below_the_conduction_band_eV": {"HSE06": -0.1, "screened hybrid": 0.48, "r²SCAN+rVV10": -0.23, "r²SCAN+rVV10 with spin–orbit coupling": -0.23}}, {"transition": "(-1/-2)", "from_the_vacuum_eV": {"HSE06": -4.54, "screened hybrid": -4.56, "r²SCAN+rVV10": -4.52, "r²SCAN+rVV10 with spin–orbit coupling": -4.52}, "above_the_valence_band_eV": {"HSE06": 2.9, "screened hybrid": 3.47, "r²SCAN+rVV10": 2.59, "r²SCAN+rVV10 with spin–orbit coupling": 2.59}, "below_the_conduction_band_eV": {"HSE06": -0.38, "screened hybrid": 0.12, "r²SCAN+rVV10": -0.64, "r²SCAN+rVV10 with spin–orbit coupling": -0.64}}, {"transition": "(+2/0)", "caution": "Some of these results are doubtful; see the notes after them.", "from_the_vacuum_eV": {"HSE06": -6.84, "screened hybrid": -6.97, "r²SCAN+rVV10": -6.94, "rev-vdW-DF2": -6.86, "r²SCAN+rVV10 with spin–orbit coupling": -6.93}, "above_the_valence_band_eV": {"HSE06": 0.61, "screened hybrid": 1.06, "r²SCAN+rVV10": 0.18, "rev-vdW-DF2": 0.09, "r²SCAN+rVV10 with spin–orbit coupling": 0.18}, "below_the_conduction_band_eV": {"HSE06": 1.92, "screened hybrid": 2.53, "r²SCAN+rVV10": 1.78, "rev-vdW-DF2": 1.4, "r²SCAN+rVV10 with spin–orbit coupling": 1.78}, "notes_on_the_results": {"caution": ["At the charge +2 the same atoms were 0.7 eV lower as another defect, in r²SCAN+rVV10's rough search, which isn't counted."]}}], "agreement_of_the_methods": "HSE06, r²SCAN+rVV10 and rev-vdW-DF2 agree on the sign of the formation energy from the elements, and span 0.42 eV, or 28% of the largest. HSE06, screened hybrid, r²SCAN+rVV10 and rev-vdW-DF2 agree on its charge at mid-gap. From the vacuum, the 4 functionals' (+2/+1) levels span 0.33 eV, or 13% of HSE06's gap. From the vacuum, the 4 functionals' (+1/0) levels span 0.25 eV, or 10% of HSE06's gap. From the vacuum, the 3 functionals' (0/-1) levels span 0.11 eV, or 4% of HSE06's gap. From the vacuum, the 3 functionals' (-1/-2) levels span 0.04 eV, or 2% of HSE06's gap. From the vacuum, the 4 functionals' (+2/0) levels span 0.13 eV, or 5% of HSE06's gap.", "states": [{"charge": 2, "method": "HSE06", "net_spin_μB": 0, "structure": "One S lies 0.27 Å outwards and 1.03 Å sideways from a site of S, with 1 S at 2.08 Å and 2 Sn at 2.55 and 2.74 Å. One Zn lies 0.59 Å along the normal and 0.42 Å sideways from a site of Sn, with 4 S at 2.33 (×2), 2.35 and 2.37 Å. A site of S is empty, and around it Sn–Sn is 4.15 Å, against 3.66 Å in the perfect sheet. Of the host's atoms, these have drawn apart: S–Sn from 2.56 to 3.06 Å and S–Sn from 2.56 to 3.58 Å. The sheet bends by 0.3 Å across the cell.", "Bader_charges_e": ["S -0.41", "Zn +0.96"], "one_electron_levels_in_the_gap_eV": {"HSE06": [], "r²SCAN+rVV10 with spin–orbit coupling": []}, "charge_correction_eV": 2.34, "nearest_atoms": ["S -1.73 -1.92 1.68", "Zn 1.06 -0.17 -0.73", "S -1.01 0.89 -0.80", "S -2.94 -3.60 1.85", "S 2.38 -1.01 1.05", "S 2.65 1.14 -1.81", "S 0.73 -2.20 -1.88", "Sn -3.13 -0.05 0.25", "Sn -1.00 -3.11 -0.46", "Sn -1.38 3.19 0.02", "Sn 2.74 3.22 -0.46", "Sn 4.34 -0.03 -0.24", "S 0.65 -4.20 1.15", "S -3.08 -2.05 -1.39", "Sn 2.55 -3.17 -0.27", "S -5.02 -0.95 1.64", "S 0.58 4.07 -1.39", "S -1.12 5.16 1.51", "S 2.54 5.12 1.29", "S 4.24 2.11 1.21", "Sn -4.86 -3.09 0.21", "S -3.05 2.11 1.62"], "next_states_found": [{"higher_by_eV": {"HSE06": 0.06}, "net_spin_μB": 0, "structure": "One S lies 0.77 Å inwards and 1.22 Å sideways from a site of S, with 1 S at 2.06 Å, 1 Zn at 2.37 Å and 1 Sn at 2.52 Å. From it, that site's other neighbours are 1 Sn at 3.66 Å. One Zn lies 0.62 Å along the normal and 0.56 Å sideways from a site of Sn, with 4 S at 2.29 (×2), 2.37 and 2.41 Å. From it, that site's other neighbours are 1 S at 3.38 Å. A site of S is empty, and around it Sn–Sn is 3.83 Å, against 3.66 Å in the perfect sheet. Of the host's atoms, these have drawn apart: S–Sn from 2.56 to 3.60 Å. The sheet bends by 0.5 Å across the cell."}]}, {"charge": 1, "method": "HSE06", "net_spin_μB": 1, "structure": "One Zn lies 0.57 Å along the normal and 0.37 Å sideways from a site of Sn, with 4 S at 2.33, 2.35 (×2) and 2.40 Å. From it, that site's other neighbours are 1 S at 3.34 Å. A site of S is empty, and around it Sn–Sn is 4.12 Å, against 3.66 Å in the perfect sheet. The two sites are 2.57 Å apart. The sheet bends by 0.2 Å across the cell.", "largest_moments_μB": ["S 0.76", "S 0.08"], "Bader_charges_e": ["Zn +0.96"], "one_electron_levels_in_the_gap_eV": {"HSE06": ["1.26: down, empty, 94% on S, 5% on Sn"], "r²SCAN+rVV10 with spin–orbit coupling": ["0.44: empty"]}, "charge_correction_eV": 0.6, "nearest_atoms": ["Zn 0.16 -1.15 -0.67", "S -1.84 0.02 -1.10", "S 1.53 -1.90 1.15", "S -0.21 -3.22 -1.66", "S 1.79 0.16 -1.75", "S -2.11 -2.16 1.56", "Sn -2.20 2.27 -0.16", "Sn 1.91 2.28 -0.48", "Sn 1.64 -4.11 -0.13", "Sn 3.48 -0.98 -0.17", "S -1.95 4.21 1.39", "S 1.69 4.18 1.24", "S -0.21 3.17 -1.50", "S 3.41 1.19 1.23", "S -3.83 1.19 1.47", "Sn -1.97 -4.16 -0.14", "Sn -3.86 -0.99 0.11"], "next_states_found": [{"higher_by_eV": {"HSE06": 0.08}, "net_spin_μB": 1, "structure": "One Zn lies 0.26 Å along the normal and 0.24 Å sideways from a site of Sn, with 5 S at 2.37, 2.42 (×2), 2.49 and 2.51 Å. A site of S is empty, and around it Sn–Sn is 4.09 Å, against 3.66 Å in the perfect sheet. The two sites are 2.56 Å apart."}, {"higher_by_eV": {"HSE06": 0.36}, "net_spin_μB": 1, "structure": "One S lies 0.34 Å inwards and 1.16 Å sideways from a site of S, with 1 S at 2.04 Å, 1 Zn at 2.34 Å and 1 Sn at 2.56 Å. From it, that site's other neighbours are 1 Sn at 3.71 Å. One Zn lies 0.34 Å along the normal and 0.51 Å sideways from a site of Sn, with 4 S at 2.31 (×2), 2.34 and 2.40 Å. From it, that site's other neighbours are 1 S at 3.24 Å. A site of S is empty, and around it Sn–Sn is 3.58 Å, against 3.66 Å in the perfect sheet. Of the host's atoms, these have drawn apart: S–Sn from 2.56 to 3.59 Å. The sheet bends by 0.3 Å across the cell."}]}, {"charge": 0, "method": "HSE06", "net_spin_μB": 0, "structure": "One Zn lies 0.11 Å along the normal and 0.28 Å sideways from a site of Sn, with 5 S at 2.37, 2.50 (×2) and 2.53 (×2) Å. A site of S is empty, and around it Sn–Sn is 4.09 Å, against 3.66 Å in the perfect sheet. The two sites are 2.57 Å apart.", "Bader_charges_e": ["Zn +1.00"], "one_electron_levels_in_the_gap_eV": {"HSE06": ["0.37: filled, 90% on S, 6% on Zn"], "r²SCAN+rVV10 with spin–orbit coupling": ["0.11 (×2): filled", "0.49 (×2): filled"]}, "nearest_atoms": ["Zn 0.00 -1.20 -0.15", "S 0.00 -3.14 -1.51", "S -1.74 0.15 -1.39", "S 1.75 0.15 -1.40", "S 1.80 -1.95 1.41", "S -1.80 -1.95 1.41", "Sn -2.05 2.32 -0.37", "Sn 2.05 2.32 -0.38", "Sn 1.80 -4.05 0.00", "Sn -1.80 -4.05 0.00", "S -1.81 4.24 1.26", "S 1.81 4.24 1.26", "Sn 3.59 -0.93 0.00", "Sn -3.59 -0.93 0.01", "S -3.62 1.28 1.35", "S 3.62 1.28 1.35", "S 0.00 3.28 -1.57"]}, {"charge": -1, "method": "HSE06", "net_spin_μB": 1, "structure": "One Zn lies 0.25 Å along the normal and 0.28 Å sideways from a site of Sn, with 5 S at 2.38, 2.42, 2.51 and 2.58 (×2) Å. A site of S is empty, and around it Sn–Sn is 3.89 Å, against 3.66 Å in the perfect sheet. The two sites are 2.56 Å apart. The sheet bends by 0.2 Å across the cell.", "largest_moments_μB": ["Sn 0.32", "S 0.18", "S 0.15", "S 0.13", "S 0.10"], "Bader_charges_e": ["Zn +1.00"], "one_electron_levels_in_the_gap_eV": {"HSE06": ["0.07: up, filled, 91% on S, 7% on Sn", "0.12: up, filled, 92% on S, 7% on Sn", "0.48: up, filled, 90% on S, 6% on Zn", "1.54: up, filled, 63% on S, 36% on Sn", "0.06: down, filled, 92% on S, 7% on Sn", "0.12: down, filled, 92% on S, 8% on Sn", "0.17: down, filled, 91% on S, 7% on Sn", "0.50: down, filled, 90% on S, 6% on Zn"], "r²SCAN+rVV10 with spin–orbit coupling": ["0.09 (×3): filled", "0.12 (×2): filled", "0.16: filled", "0.19: filled", "0.61 (×2): filled", "1.43: filled"]}, "charge_correction_eV": 0.6, "nearest_atoms": ["Zn -0.03 -1.19 -0.32", "S 1.78 -1.91 1.27", "S 0.00 -3.20 -1.59", "S -1.78 0.07 -1.41", "S -1.76 -2.02 1.41", "Sn -1.81 2.18 0.01", "S 1.78 0.18 -1.56", "Sn 2.04 2.36 -0.50", "Sn -1.79 -4.07 -0.02", "Sn 1.81 -4.05 -0.08", "Sn 3.58 -0.91 -0.13", "Sn -3.56 -0.95 0.05", "S 1.88 4.24 1.25", "S 3.61 1.28 1.23", "S -1.75 4.45 1.47", "S -3.68 1.14 1.55", "S 0.05 3.36 -1.60"]}, {"charge": -2, "method": "HSE06", "net_spin_μB": 0, "structure": "One Zn lies 0.39 Å along the normal and 0.27 Å sideways from a site of Sn, with 4 S at 2.35, 2.38, 2.52 and 2.58 Å. From it, that site's other neighbours are 1 S at 2.73 Å. A site of S is empty, and around it Sn–Sn is 3.71 Å, against 3.66 Å in the perfect sheet. The two sites are 2.56 Å apart. The sheet bends by 0.3 Å across the cell.", "Bader_charges_e": ["Zn +1.00"], "one_electron_levels_in_the_gap_eV": {"HSE06": ["0.01: filled, 92% on S, 7% on Sn", "0.16: filled, 91% on S, 7% on Sn", "0.21: filled, 92% on S, 8% on Sn", "0.28: filled, 92% on S, 7% on Sn", "0.62: filled, 90% on S, 6% on Zn", "1.32: filled, 66% on S, 33% on Sn"], "r²SCAN+rVV10 with spin–orbit coupling": ["0.03 (×4): filled", "0.07 (×4): filled", "0.11 (×2): filled", "0.21 (×4): filled", "0.32 (×2): filled", "0.74 (×2): filled", "1.26 (×2): filled"]}, "charge_correction_eV": 2.39, "nearest_atoms": ["Zn -0.04 -1.18 -0.45", "Sn -1.58 2.02 0.38", "S 1.74 -1.89 1.19", "S -1.82 0.04 -1.39", "S -0.01 -3.24 -1.63", "S 1.79 0.20 -1.63", "S -1.78 -2.09 1.45", "Sn 1.99 2.38 -0.54", "Sn -1.79 -4.07 -0.03", "Sn 1.80 -4.05 -0.11", "Sn 3.56 -0.90 -0.18", "Sn -3.54 -0.96 0.09", "S 3.58 1.27 1.19", "S 1.91 4.24 1.27", "S -3.75 1.01 1.70", "S 0.07 3.43 -1.62", "S -1.70 4.65 1.65"]}], "lowest_neutral_shapes_of_the_search": [{"method": "r²SCAN+rVV10, roughly, in the small cell", "above_the_lowest_eV": 0.0, "net_spin_μB": 0, "structure": "One Zn lies 0.10 Å along the normal and 0.29 Å sideways from a site of Sn, with 5 S at 2.38, 2.49 (×2) and 2.51 (×2) Å. A site of S is empty, and around it Sn–Sn is 4.05 Å, against 3.66 Å in the perfect sheet. The two sites are 2.57 Å apart."}, {"method": "r²SCAN+rVV10, roughly, in the small cell", "above_the_lowest_eV": 1.2, "net_spin_μB": 0, "structure": "One S lies 0.29 Å beyond the sheet's outer plane of atoms, with 1 S at 2.03 Å and 1 Sn at 2.58 Å. One Zn lies 0.07 Å along the normal and 0.40 Å sideways from a site of Sn, with 4 S at 2.34 (×2) and 2.38 (×2) Å. A site of S is empty, and around it Sn–Sn is 3.49 Å, against 3.66 Å in the perfect sheet. A site of S is empty, and around it Sn–Sn is 3.77 Å, against 3.66 Å in the perfect sheet. Of the host's atoms, these have drawn apart: S–Sn from 2.57 to 3.09 Å and S–Sn from 2.57 to 3.64 Å."}, {"method": "r²SCAN+rVV10, roughly, in the small cell", "above_the_lowest_eV": 1.2, "net_spin_μB": 0, "structure": "One S lies 0.08 Å beyond the sheet's outer plane of atoms, with 1 S at 2.05 Å and 1 Sn at 2.60 Å. One Zn lies 0.11 Å along the normal and 0.42 Å sideways from a site of Sn, with 4 S at 2.33 (×2) and 2.38 (×2) Å. A site of S is empty, and around it Sn–Sn is 3.56 Å, against 3.66 Å in the perfect sheet. A site of S is empty, and around it Sn–Sn is 3.71 Å, against 3.66 Å in the perfect sheet. Of the host's atoms, these have drawn apart: S–Sn from 2.57 to 3.18 Å and S–Sn from 2.57 to 3.63 Å."}, {"method": "r²SCAN+rVV10, roughly, in the small cell", "above_the_lowest_eV": 1.58, "net_spin_μB": 0, "structure": "One S lies 1.06 Å inwards and 0.64 Å sideways from a site of S, with 1 S at 2.12 Å, 1 Zn at 2.30 Å and 1 Sn at 2.63 Å. From it, that site's other neighbours are 1 Sn at 2.95 Å. One Zn lies 0.91 Å along the normal and 0.64 Å sideways from a site of Sn, with 4 S at 2.27, 2.29 (×2) and 2.43 Å. From it, that site's other neighbours are 1 S at 3.24 Å. A site of S is empty, and around it Sn–Sn is 3.94 Å, against 3.66 Å in the perfect sheet. The sheet bends by 0.3 Å across the cell."}], "run_times": ["r²SCAN+rVV10 single point in our DFT code (36 atoms): 12 s on 4 vCPUs (AMD EPYC).", "r²SCAN+rVV10 rough relaxations of the search, up to eight in turn, in our DFT code, 13 runs (35 atoms): 34 to 482 s each on 4 vCPUs (AMD EPYC 9755).", "relaxations with a learned potential, and not DFT (35 atoms): 8 s on one shared H100.", "relaxations with the learned potential PET-MAD, and not DFT (35 atoms): 109 s on 16 vCPUs (AMD EPYC).", "r²SCAN+rVV10 single point in our DFT code, 7 runs (107 to 108 atoms): 27 to 114 s each on 16 vCPUs (AMD EPYC, AMD EPYC 9755, Intel Xeon 6975P-C).", "r²SCAN+rVV10 relaxation in our DFT code, 13 runs (107 atoms): 79 to 330 s each on 16 vCPUs (AMD EPYC 9755, Intel Xeon 6975P-C).", "HSE06 single point in our DFT code (108 atoms): 14 s on one H100.", "HSE06 relaxation in our DFT code, 15 runs (107 atoms): 13 to 27 s each on one H100.", "HSE06 search for a lower electronic state in our DFT code, 7 runs (107 atoms): 25 to 30 s each on one H100.", "r²SCAN+rVV10 search for a lower electronic state in our DFT code, 6 runs (107 atoms): 135 to 304 s each on 16 vCPUs (AMD EPYC 9755, Intel Xeon 6975P-C, Intel Xeon Platinum 8488C).", "screened hybrid single point in our DFT code (108 atoms): 26 s on one H200.", "screened hybrid single point with a search for a lower electronic state in our DFT code, 5 runs (107 atoms): 31 to 93 s each on one H100.", "rev-vdW-DF2 single point in our DFT code (108 atoms): 23 s on 16 vCPUs (AMD EPYC).", "rev-vdW-DF2 relaxation with a search for a lower electronic state in our DFT code, 5 runs (107 atoms): 87 to 304 s each on 16 vCPUs (AMD EPYC 9755).", "r²SCAN+rVV10 spin–orbit single point in our DFT code (108 atoms): 13 s on one H200.", "r²SCAN+rVV10 spin–orbit single point with a search for a lower electronic state in our DFT code, 5 runs (107 atoms): 11 to 25 s each on one H100."]}